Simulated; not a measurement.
{"formula": "LiLa3SiS7", "space_group": "P6_3", "property": "electric field gradients and quadrupole couplings", "method": {"name": "r²SCAN", "program": "dft", "known_error": "In our tests on 74 crystals, 83 quadrupole couplings of various elements lay typically 10% from the measured ones, and within 25% four times in five, though small ones can be far off."}, "notes": ["The gradients are for atoms at rest. Vzz is the tensor's principal value of largest size. A coupling is the size of eQVzz/h, for the isotope's tabulated quadrupole moment Q (Stone, IAEA, INDC(NDS)-0833, 2021). A site's number counts its element's sites in the structure's order.", "The remaining notes are on the crystal's structure and ground state.", "The gap in r²SCAN is typically 20 to 30% too narrow, by our tests."], "caution": "Some of these results are doubtful; see the notes after them.", "structure": {"cell": {"a": 10.386, "c": 5.786}, "sites": [["Li", "2a", 0, 0, 0], ["La", "6c", 0.1227, 0.3573, 0.2424], ["Si", "2b", "1/3", "2/3", 0.6564], ["S", "2b", "1/3", "2/3", 0.0187], ["S", "6c", 0.0818, 0.2414, 0.7568], ["S", "6c", 0.1167, 0.5917, 0.5176]], "relaxed_in": "r²SCAN", "starting_structure": "a guess, made by putting other elements into another crystal's structure, and relaxing or resizing it with learned potentials"}, "values": {"sites": {"Li": {"Vzz_1e21_V_per_m2": 0.005, "asymmetry": 0.0, "isotope": "7Li", "quadrupole_coupling_size_MHz": 0.005, "highest_NQR_line_MHz": 0.0025}, "La": {"Vzz_1e21_V_per_m2": -8.78, "asymmetry": 0.97, "Vzz_axis": "at 51° to its shortest bond (to S)", "isotope": "139La", "quadrupole_coupling_size_MHz": 43.7, "highest_NQR_line_MHz": 8.42}, "Si": {"Vzz_1e21_V_per_m2": -0.96, "asymmetry": 0.0}, "S1": {"Vzz_1e21_V_per_m2": 9.42, "asymmetry": 0.0, "isotope": "33S", "quadrupole_coupling_size_MHz": 15.8, "highest_NQR_line_MHz": 7.9}, "S2": {"Vzz_1e21_V_per_m2": 1.64, "asymmetry": 0.19, "isotope": "33S", "quadrupole_coupling_size_MHz": 2.75, "highest_NQR_line_MHz": 1.38}, "S3": {"Vzz_1e21_V_per_m2": 10.0, "asymmetry": 0.08, "isotope": "33S", "quadrupole_coupling_size_MHz": 16.8, "highest_NQR_line_MHz": 8.43}}}, "ground_state": {"method": "r²SCAN", "program": "dft", "energy_above_hull_meV_per_atom": 0, "magnetic_order": "none"}, "notes_on_the_results": {"notes": ["Where the asymmetry is near 1, Vzz's sign and axis say little."]}, "run_times": {"this_property": ["r²SCAN single point with electric field gradients (24 atoms, 112 k-points): 15 s on 16 vCPUs (Intel Xeon)."]}}